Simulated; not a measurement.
{"formula": "LiCoO2", "space_group": "R-3m", "property": "the gap and the moments in a hybrid functional", "method": {"name": "a hybrid functional, starting from the crystal as relaxed in r²SCAN+U (U = 2.3 eV on Co)", "program": "dft", "settings": {"hybrid": "B3LYP"}, "run_in": "B3LYP", "as_run": ["The DFT code calculated the crystal as relaxed in r²SCAN+U, with no atom moved, in B3LYP, which has 20% exact exchange at every range, with parameters fitted to molecules."], "in_general": "Bands and any moments are made self-consistent in the hybrid from the ground state's magnetic order, with atoms held and without spin–orbit coupling. The less a crystal screens, the more exact exchange it needs. In our tests against 125 nonmagnetic solids' measured gaps, HSE06 was mostly nearer where PBE0 gave under 5 eV, which averaged 0.5 too wide. PBE0 was nearer above. Beyond 6.5 eV both fell short. The DFT code gives the levels and the moments, and our own scripts find the band edges among them.", "caveats": ["If this gap lies between the filled and the empty d levels of Co, a hybrid may overstate it, since in pyrite HSE06 sets such levels over 1 eV farther apart than GW does (Zhang and Jiang, 2021, Front. Chem. 9, 747972)."]}, "structure": {"cell": {"a": 2.807, "c": 14.002}, "sites": [["Li", "3a", 0, 0, 0], ["Co", "3b", 0, 0, 0.5], ["O", "6c", 0, 0, 0.2398]], "relaxed_in": "r²SCAN+U (U = 2.3 eV on Co)", "starting_structure": "a measured one from the Crystallography Open Database"}, "values": {"band_gap_by_B3LYP_in_eV": 4.37}, "notes_on_the_results": {"notes": ["The DFT code calculated the crystal as relaxed in r²SCAN+U, with no atom moved, in B3LYP, which has 20% exact exchange at every range, with parameters fitted to molecules.", "Band gap (B3LYP): 4.37 eV, indirect, from a point near k = (0.16, 0.01, 1.37) to a point near k = (0.27, 0, 1.14). At their nearest, the two edges' k-points lie 0.27 Å⁻¹ apart. The least direct gap is 4.44 eV, at a point near k = (0.23, 0, 1.17). If this gap lies between the filled and the empty d levels of Co, a hybrid may overstate it, since in pyrite HSE06 sets such levels over 1 eV farther apart than GW does (Zhang and Jiang, 2021, Front. Chem. 9, 747972). r²SCAN+U's own gap is 2.86 eV, and its least direct gap is 2.95 eV. Here k is in the reciprocal axes of the conventional cell."]}, "run_times": {"this_calculation": ["B3LYP single point with band energies (4 atoms, 256 k-points, bands at 5 k-points): 9 s on 16 vCPUs (Intel Xeon)."]}}